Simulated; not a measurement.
{"formula": "CaGa2Si2", "space_group": "P-3m1", "property": "electric field gradients and quadrupole couplings", "method": {"name": "r²SCAN", "program": "dft", "known_error": "In our tests on 74 crystals, 83 quadrupole couplings of various elements lay typically 10% from the measured ones, and within 25% four times in five, though small ones can be far off."}, "notes": ["The gradients are for atoms at rest. Vzz is the tensor's principal value of largest size. A coupling is the size of eQVzz/h, for the isotope's tabulated quadrupole moment Q (Stone, IAEA, INDC(NDS)-0833, 2021)."], "caution": "Some of these results are doubtful; see the notes after them.", "values": {"sites": {"Ca": {"Vzz_1e21_V_per_m2": 0.45, "asymmetry": 0.0, "isotope": "43Ca", "quadrupole_coupling_size_MHz": 0.445, "highest_NQR_line_MHz": 0.095}, "Ga": {"Vzz_1e21_V_per_m2": 4.94, "asymmetry": 0.0, "Vzz_axis": "along c (towards a neighbouring Si)", "isotope": "69Ga", "quadrupole_coupling_size_MHz": 20.4, "highest_NQR_line_MHz": 10.2}, "Si": {"Vzz_1e21_V_per_m2": -0.59, "asymmetry": 0.0}}}, "structure": {"cell": {"a": 4.118, "c": 7.122}, "sites": [["Ca", "1a", 0, 0, 0], ["Ga", "2d", "1/3", "2/3", 0.358], ["Si", "2d", "1/3", "2/3", 0.7317]], "relaxed_in": "r²SCAN", "starting_structure": "a calculated one from the Alexandria database"}, "ground_state": {"method": "r²SCAN", "program": "dft", "energy_above_hull_meV_per_atom": 97, "magnetic_order": "none"}, "notes_on_the_results": {"notes": ["By Löwdin's projections, Ga's p orbital along the axis of Vzz holds 0.63 electrons, and the two across it 0.68 each on average. These counts move charge from anions to cations, so they compare only between sites with like neighbours, and to about 0.03 electron. In our tests an imbalance of under 0.2 electron followed the gradient poorly.", "At Ca and Si, a coarser mesh of k-points may change the gradient by up to a quarter, or by 0.04 × 10²¹ V/m² where it is small."]}, "run_times": {"this_property": ["r²SCAN single point with electric field gradients (5 atoms, 4,356 k-points): 13 s on 16 vCPUs (Intel Xeon).", "r²SCAN single point with electric field gradients (5 atoms, 2,187 k-points): 29 s on 4 vCPUs (Intel Xeon).", "r²SCAN single point (5 atoms, 1,029 k-points): 18 s on 4 vCPUs (Intel Xeon).", "Together these used 6.6 vCPU-minutes."]}}